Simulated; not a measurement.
{"formula": "Cs2LiVO4", "space_group": "Cmc2_1", "property": "band gap", "method": {"name": "HSE06, without phonons or spin–orbit coupling, but for the values that name the coupling", "program": "dft"}, "notes": ["HSE06's band edges were sought on its k-mesh, at points where the ground state's bands lie at or near their edges, and where its own levels pointed to a narrower gap. So a place that symmetry doesn't fix is usually taken from those bands, and is only rough.", "Coordinates of k are in the reciprocal axes of the conventional cell."], "values": {"band_gap_eV": 5.63, "gap_type": "indirect", "valence_top_at": "zone-boundary point k = (0, 1, 0)", "conduction_bottom_at": "zone-boundary point k = (0.5, 0.5, 0)", "least_direct_gap_eV": 5.7, "least_direct_gap_at": "near k = (0, 0.57, 0)", "band_gap_with_spin_orbit_eV": 5.63}, "measured": ["The measured optical gap is 3.7 eV, at an unstated temperature, by diffuse reflectance, on a polycrystalline sample, taken here to be of the form with space group Cmc2_1 (Han et al., Scientific Reports, 2017).", "A measured optical gap includes the effect of vibrations, which usually narrow it, by as much as 1 eV in the widest gaps. The exciton's binding lowers it too, and only some calculations include that. It can lie above a calculated one where the gap is indirect or forbidden, or where it is read from a Tauc plot, which depends on the kind of transition that is assumed.", "Measured: band gap 3.7 eV (orthorhombic Cmc21, powder, UV-vis-NIR diffuse reflectance)."], "structure": {"cell": {"a": 6.029, "b": 12.244, "c": 8.2}, "sites": [["Cs", "4a", 0, 0.0704, 0], ["Cs", "4a", 0, 0.3935, 0.1363], ["Li", "4a", 0, 0.2044, 0.4144], ["V", "4a", 0, 0.2999, 0.6961], ["O", "4a", 0, 0.1629, 0.6508], ["O", "4a", 0, 0.3612, 0.5084], ["O", "8b", 0.2344, 0.3356, 0.8021]], "relaxed_in": "r²SCAN", "starting_structure": "a measured one from the Crystallography Open Database"}, "ground_state": {"method": "r²SCAN", "program": "dft", "energy_above_hull_meV_per_atom": 0, "band_gap_eV": 4.41, "magnetic_order": "none"}, "notes_on_the_results": {"notes": ["Spin–orbit coupling doesn't change the gap in r²SCAN on this structure, and so is taken not to change HSE06's."], "on_the_method": {"known_error": "In our tests on 35 oxides of early transition metals to which it gave over 4 eV, HSE06's gap was always wider than the measured one, mostly an edge of absorption, by 1.0 eV on average."}}, "run_times": {"this_property": ["HSE06 single point with band energies (16 atoms, 3×3×3 k-mesh, bands at 6 k-points): 24 s on 16 vCPUs (AMD EPYC).", "r²SCAN+SOC single point with band energies (16 atoms, 45 k-points, with a search for the band edges over many further k-points): 52 s on 16 vCPUs (AMD EPYC).", "Together these used 20 vCPU-minutes.", "Of these, the runs added for a study of the band edges with spin–orbit coupling (methods run: r²SCAN+SOC) used 14 vCPU-minutes.", "A calculation may also rest on runs that weren't added for it."]}}